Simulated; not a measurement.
{"formula": "Li3Y2US6", "space_group": "C2/m", "property": "altermagnetism and spin splitting", "method": {"name": "r²SCAN", "program": "dft", "known_error": "Its classing of a given order agreed with a second analysis for all 137 antiferromagnets in our tests, so it is as sure as the calculated order and structure."}, "notes": ["These values belong to the calculated collinear order, which may well not be the real one, and another order would have others.", "The values leave out spin–orbit coupling.", "The remaining notes are on the crystal's structure and ground state.", "A partly filled 5f shell has several states in r²SCAN, and a calculation can end in one that is up to 0.1 eV per atom above the lowest, with another gap and another ranking of the magnetic orders.", "The moments on uranium are the spins alone, without the orbital moment, which opposes the spin and is usually as large or larger. The real moments on uranium, and their order, may be quite different, or they may vanish.", "r²SCAN puts the filled 5f levels of uranium too high and the empty ones too low, so the real gap may be much wider than r²SCAN's.", "The ground state's two gaps alone don't show whether spin–orbit coupling has inverted the bands.", "r²SCAN can choose the wrong magnetic order, or give one to a crystal that really has none."], "structure": {"cell": {"a": 6.831, "b": 11.84, "c": 6.6, "beta": 110.1}, "sites": [["Li", "2a", 0, 0, 0], ["Li", "4g", 0, 0.3285, 0], ["Y", "4h", 0, 0.1663, 0.5], ["U", "2d", 0, 0.5, 0.5], ["S", "4i", 0.2441, 0, 0.7527], ["S", "8j", 0.2466, 0.17, 0.2485]], "relaxed_in": "r²SCAN", "starting_structure": "a calculated one from the Alexandria database"}, "values": {"is_altermagnet": false, "largest_spin_moment_within_a_sphere_μB": 2.51}, "ground_state": {"method": "r²SCAN", "program": "dft", "energy_above_hull_meV_per_atom": 25, "magnetic_order": "antiferromagnetic"}, "notes_on_the_results": {"notes": ["In the calculated order, spins are opposed in all of the U–U pairs at 6.60 Å and in 2/3 at 6.83 Å. The real crystal's pattern can be another.", "It isn't an altermagnet, since a translation takes one spin's atoms to the other's, which makes the two spins' bands the same at every k-point. None of the orders that were searched is one."]}}